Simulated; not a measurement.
{"formula": "La4Ti5Si4O22", "space_group": "C2/m", "property": "lattice thermal conductivity", "of": {"temperature_K": 300}, "method": {"name": "harmonic phonons by finite displacements in r²SCAN+U", "program": "Our DFT code for the forces and phonopy 4.13 for the interpolation, with our own scripts for the force constants and sums", "known_error": "In our tests of r²SCAN, 11 of 136 crystals with a measured structure had an imaginary mode, and in 7 crystals whose lowest mode was at 20i to 73i cm⁻¹, VASP's lay within 9 cm⁻¹ of it."}, "notes": ["Its magnetic state has less symmetry than its space group, as has any distortion that comes with it, which can split modes, and where it makes two kinds of one named point, the softer is listed.", "Wavevectors q are in the reciprocal axes of the conventional cell.", "The remaining notes are on the crystal's structure and ground state.", "r²SCAN+U can choose the wrong magnetic order, or give one to a crystal that really has none.", "A U can give moments to a compound with one d electron that really has none, as it does the metal SrVO₃, and VO₂, whose ions really pair."], "caution": "Some of these results are doubtful; see the notes after them.", "structure": {"cell": {"a": 13.616, "b": 5.727, "c": 11.164, "beta": 100.71}, "sites": [["La", "4i", 0.1432, 0, 0.2585], ["La", "4i", 0.4298, 0, 0.2544], ["Ti", "2a", 0, 0, 0], ["Ti", "2b", 0, 0.5, 0], ["Ti", "2c", 0, 0, 0.5], ["Ti", "4e", 0.25, 0.25, 0], ["Si", "4i", 0.2038, 0, 0.7294], ["Si", "4i", 0.3608, 0, 0.544], ["O", "4i", 0.0901, 0, 0.6584], ["O", "4i", 0.1498, 0, 0.0214], ["O", "4i", 0.2806, 0, 0.6356], ["O", "4i", 0.3116, 0, 0.4031], ["O", "4i", 0.3592, 0, 0.0262], ["O", "8j", 0.0218, 0.2563, 0.1311], ["O", "8j", 0.0709, 0.2683, 0.4131], ["O", "8j", 0.2245, 0.2347, 0.8117]], "relaxed_in": "r²SCAN+U (U = 1.4 eV on Ti)", "starting_structure": "a calculated one from the Materials Project"}, "values": {"conductivity_W_per_m_K": null}, "ground_state": {"method": "r²SCAN+U", "program": "our DFT code", "energy_above_hull_meV_per_atom": 0, "magnetic_order": "ferrimagnetic", "kind_of_order_is_decided_in_this_method": false}, "notes_on_the_results": {"notes": ["No conductivity was calculated, since the Boltzmann equation needs every phonon to be real.", "There are imaginary modes at 2 of the 8 wavevectors that were calculated. The lowest calculated mode is 38i cm⁻¹ at the zone-boundary point q = (1, 0, 0). It has 50% of its kinetic energy on La and 49% on O, and moves the atoms mostly along b. O moves furthest. So the crystal would distort at 0 K, unless zero-point motion prevents it. Heat can make such a structure stable, which harmonic phonons can't show.", "The remaining notes are on the crystal's structure and ground state.", "The magnetic order is undecided, since the lowest states are too close to rank with confidence."]}, "run_times": {"this_property": ["Our DFT code, r²SCAN+U single point, 503 runs (spin-polarised): from 98 s (35 atoms, 144 k-points) to 11 min (70 atoms, 72 k-points) on 16 vCPUs, summing to 47 h.", "Our DFT code, PBEsol+U single point, 3 runs (35 atoms, spin-polarised): from 14 s (24 k-points) to 40 s (100 k-points) on 16 vCPUs (AMD EPYC), summing to 72 s.", "Our DFT code, PBEsol+U search for the lowest filling of the orbitals (35 atoms, 6 k-points, spin-polarised, light settings): 2.8 min on 4 vCPUs (AMD EPYC).", "Our DFT code, PBEsol+U relaxation (35 atoms, 24 k-points, spin-polarised, 8 steps): 39 s on 16 vCPUs (AMD EPYC).", "Our DFT code, PBEsol+U single point with band energies, 2 runs (35 atoms, 100 k-points, spin-polarised): 55 s (bands at 29 k-points) and 82 s (bands at 109 k-points) on 16 vCPUs (AMD EPYC).", "Our DFT code, PBEsol+U DFPT permittivity and Born charges with their ground state (35 atoms, 72 k-points, further k-points of its own for the field's response, spin-polarised): 15 min on 16 vCPUs (AMD EPYC).", "phonopy, phonon spectrum and thermal properties from given force constants (35 atoms): 21 s on 4 vCPUs (AMD EPYC).", "phonopy, phonon density of states from given force constants (35 atoms): 7 s on 4 vCPUs (AMD EPYC).", "Together these used 754 vCPU-hours."]}}